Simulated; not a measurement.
{"formula": "MnB4", "space_group": "Pnnm", "property": "relaxed structure and ground state", "method": {"name": "r²SCAN", "program": "dft", "in_general": "The crystal is relaxed with density functional theory in a plane-wave PAW code, using r²SCAN, a meta-GGA functional, with spin. DFT starts from a learned potential's guess (PET-MAD or PET-OMat) where that lies near the starting structure, and from the starting structure too where the guess goes far. A few collinear magnetic orders are tried wherever a moment survives, and the relaxation keeps the starting symmetry unless such an order lowers it. All this is at 0 K, for perfectly ordered crystals, without zero-point energy, spin–orbit coupling, a Hubbard U or long-range dispersion forces.", "caveats": ["In our tests r²SCAN made most magnetic metals' net moments too large, a few by over half. A weak moment can be several times too large, and even a large one may not be real."]}, "notes": ["In our tests r²SCAN made most magnetic metals' net moments too large, a few by over half. A weak moment can be several times too large, and even a large one may not be real."], "values": {"volume_Å3_per_atom": 7.2, "density_g_per_cm3": 4.53, "formation_energy_eV_per_atom": -0.235, "cohesive_energy_eV_per_atom": 5.83, "band_gap_eV": 0.0, "magnetic_order": "antiferromagnetic", "net_spin_moment_μB_per_formula_unit": 0.0, "largest_atomic_spin_moment_μB": 0.73}, "structure": {"cell": {"a": 4.594, "b": 5.336, "c": 2.938}, "sites": [["Mn", "2a", 0, 0, 0], ["B", "4g", 0.1666, 0.3691, 0], ["B", "4g", 0.2345, 0.6835, 0]], "relaxed_in": "r²SCAN", "starting_structure": "a calculated one from the Materials Project", "before_relaxation": {"space_group": "P2_1/c", "cell": {"a": 5.422, "b": 5.327, "c": 5.455, "beta": 114.82}, "sites": [["Mn", "4e", 0.2287, 0.0006, 0.2223], ["B", "4e", 0.1352, 0.6871, 0.362], ["B", "4e", 0.1707, 0.1299, 0.8244], ["B", "4e", 0.3367, 0.6293, 0.1582], ["B", "4e", 0.3706, 0.1814, 0.6255]]}}, "notes_on_the_results": {"notes": ["Relaxed MnB₄: space group Pnnm, 10 atoms in the primitive cell, 7.20 Å³ per atom, 4.53 g/cm³", "The crystal began in space group P2_1/c with 20 atoms in the primitive cell, and ended within 0.03 Å of this higher symmetry.", "Neighbours: Mn has 12 B at 2.00 to 2.23 Å. B1 has 5 B at 1.71 to 2.07 Å and 3 Mn (1 at 2.11 and 2 at 2.23 Å). B2 has 4 B (1 at 1.71, 2 at 1.83 and 1 at 1.86 Å) and 3 Mn (1 at 2.00 and 2 at 2.15 Å). The shortest Mn–Mn distance is 2.94 Å.", "DFT ends in this structure both from the starting structure and from a learned potential's guess.", "Formation energy: −0.235 eV per atom, from antiferromagnetic δ-Mn (space group Im-3m, lower in r²SCAN than its usual form) and α-rhombohedral B (space group R-3m).", "Magnetism: antiferromagnetic, with no net moment. Spins are parallel out to 2.94 Å, and opposed in all of the Mn–Mn pairs at 3.81 Å and in none at 4.59 Å. The spins form alternating (010) layers, 2.7 Å apart. The moments within atomic spheres, whose radii are about 0.4 of each atom's shortest bond and so grow with it, are Mn ±0.73 μB.", "This is the lowest state found from 27 collinear starts. On one structure close to the final one, rougher runs with fewer k-points give the states these energies in meV per Mn, by the share of Mn–Mn pairs that are opposed: this order (none at 2.94 Å, all at 3.81 Å and none at 4.59 Å), −15.9; none at 2.94 Å, half at 3.81 Å and all at 4.59 Å, −9.3; none at 2.94 Å, half at 3.81 Å and none at 4.59 Å, −5.7; parallel, 0; all at 2.94 Å, half at 3.81 Å and all at 4.59 Å (0.4 μB on Mn), +130. With each relaxed and with the full k-points, this state lies 14.6 meV per Mn below parallel spins. The list leaves out further states, from +47 up.", "Parallel spins gain 38 meV per Mn over the state without moments, to which they first led, when they are relaxed from the opposed order's symmetrised structure and larger moments. That shifts atoms by up to 0.15 Å, and the gain includes any tilts or other moves that come with it. The comparison of the orders is with that state.", "Band gap (r²SCAN): none, so it is a metal. Its electrons could fill whole bands, but these overlap the next by at least 1.59 eV. The density of states at the Fermi level, averaged over about 0.1 eV, is 0.05 per eV per atom."]}, "run_times": {"this_calculation": ["r²SCAN single point, 3 runs (20 atoms, 72 k-points, spin-polarised): 10 to 23 s each on 4 vCPUs (AMD EPYC), summing to 44 s.", "r²SCAN single point, 37 runs: from 4 s (20 atoms, 264 k-points, light settings) to 55 s (20 atoms, 252 k-points, spin-polarised, light settings) on 16 vCPUs, summing to 8.4 min.", "r²SCAN relaxation, 7 runs (20 atoms): from 6 s (5×5×5 k-mesh, 2 steps) to 44 s (252 k-points, spin-polarised, 10 steps) on 16 vCPUs (AMD EPYC), summing to 3.1 min.", "r²SCAN single point with band energies (10 atoms, 1,232 k-points, bands at 756 k-points, spin-polarised): 19 s on 16 vCPUs (AMD EPYC).", "Together these used 3.2 vCPU-hours."]}}